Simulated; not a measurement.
{"material": "amorphous SiO₂/largely crystalline HfO₂ with an oxide layer of 50% Nb and 50% W", "family": "dipole layers between amorphous silica and largely crystalline hafnia", "design": {"dopant": "W", "codopant": "Nb", "share": 50}, "added_cations_1e14_per_cm2": {"Nb": 3.63, "W": 3.63}, "method": "Learned potentials made this structure. NEP89 quenched the two films, and PET-MAD relaxed them, and then, with every mass set to 25 u, melted the middle of the stack at 5000 K, held it at 3200 K for 4.5 ps, cooled it to 1400 K in 9 ps and then to 100 K, and relaxed it. r²SCAN at 500 eV (PAW, Γ point, dipole correction) then relaxed it for up to 12 steps, towards 0.12 eV/Å. Atoms tagged 0 stayed where the potentials put them, and those tagged 2 moved as one body. The undoped stacks' and crystalline oxides' values were calculated beforehand in the DFT code, with the same PAW files. A threshold shift is the vacuum step of a blank, which is the same stack with a layer of HfO₂, less this stack's.", "check_against_measurements": "This method missed its check: for six elements, differences between mean shifts were 0.32 V off, where 0.25 was allowed and predicting no change gives 0.44. That supports a large change's direction, and not its size. The other quantities are unchecked. No measured shift was compared for Nb. No measured shift was compared for W.", "limits": "There is no silicon channel, gate metal or fixed charge, and the layer was put at the interface by hand. The potentials have no explicit long-range electrostatics. PET-MAD's energies favour large dipoles more than r²SCAN's do, so it probably exaggerates differences between layers. The slab's free faces can set its gap. The melt's height is fixed by an assumed volume for each oxide, which the added thickness mostly repeats.", "note": "This is one small glass. Its step scatters from glass to glass by 0.6 to 1.2 V, depending on the layer, so only the mean of many is a prediction. A state's shares are as the DFT code divides it among the atoms, and another division would give other shares.", "zero_of_the_shifts": "The blank only adds HfO₂ to HfO₂, which should shift nothing, yet its vacuum step lies 0.26 ± 0.05 V from that of the stack with no layer, for an unknown cause. So the zero of these shifts is unsure by about that much, and those from the blank were mostly more negative than the measured ones. This layer's mean shift is negative from the blank and positive from the stack with no layer, so the calculation doesn't show which way it moves a threshold.", "threshold_shift_of_all_cells_V": {"mean": -0.251, "standard_error": 0.067, "cells": 125, "mean_from_the_stack_with_no_layer": 0.015}, "r2SCAN": {"vacuum_step_hafnia_less_silica_eV": -1.833, "slab_gap_eV": 2.742, "highest_filled_state_shares": {"Si": 0.01, "O": 0.96, "Hf": 0.01, "Nb": 0.01, "W": 0.01}, "lowest_empty_state_shares": {"Si": 0.0, "O": 0.34, "Hf": 0.03, "Nb": 0.41, "W": 0.22}, "threshold_shift_V": 0.672, "largest_force_left_eV_per_angstrom": 0.087, "dopants": {"Nb": {"effective_coordination_number": 4.62, "oxygen_bond_angstrom": 1.925, "share_of_its_oxygens_on_Si": 0.11, "share_of_its_oxygens_on_Hf": 0.63}, "W": {"effective_coordination_number": 4.61, "oxygen_bond_angstrom": 1.835, "share_of_its_oxygens_on_Si": 0.33, "share_of_its_oxygens_on_Hf": 0.33}}, "Si_O_Si_bridges": 44, "oxygens_on_one_Si": 8, "O_O_bonds": 0}, "structure_from_the_learned_potentials": {"cell_angstrom": [10.5, 10.5, 31.0], "elements": "Si Si O O Si O Si O Si Si O O O O O O Si O O Si O O Si O O O O O Si O O O O Si O O Si Si O O Si O Si Si O O Si Si O O O O O O Si O O O O O O O Si O O Si O Si Si O O Si O O O O O O Hf O Hf O O O Hf O O O O O O O Hf O O Hf O O O Hf O Hf Hf Hf Hf O Hf O Hf Hf O Hf O O O O O Hf O O Hf Hf O O Hf Hf O O O O O O O O O Hf Hf O O O Hf O Hf Hf Nb O O O O O O O W O Nb O W O O O Nb O W O Nb O W O O O O O O O", "tags": "010100001110000111011110010011111110011000011100010101100011100111101110222111122111211111221222111121221221211221212112212121111211122211211112111111111111111111111111111111", "positions_angstrom": [[4.026, 0.804, 6.439], [8.667, 4.706, 10.291], [7.85, 9.579, 5.593], [8.044, 6.161, 10.031], [6.425, 9.243, 6.35], [7.815, 1.216, 8.807], [9.622, 6.257, 6.268], [5.628, 2.714, 9.086], [4.887, 7.926, 11.402], [2.606, 2.609, 11.053], [2.176, 5.731, 11.944], [0.784, 2.546, 5.748], [5.471, 4.987, 5.799], [0.204, 5.222, 5.568], [9.85, 6.064, 7.887], [5.986, 7.724, 10.195], [7.104, 2.378, 9.661], [1.821, 9.859, 9.738], [6.724, 6.075, 7.86], [6.551, 6.378, 9.461], [10.267, 4.678, 10.082], [3.577, 3.76, 10.493], [1.149, 4.739, 12.681], [9.876, 7.841, 5.921], [8.093, 5.905, 5.758], [4.7, 9.51, 11.882], [2.8, 4.302, 5.687], [1.184, 4.244, 7.761], [9.16, 6.729, 13.184], [6.983, 2.182, 11.293], [1.696, 6.179, 9.315], [2.044, 1.896, 9.71], [10.247, 5.555, 12.851], [4.701, 4.016, 9.377], [5.571, 5.212, 9.995], [3.598, 0.368, 7.972], [8.024, 10.09, 8.716], [2.104, 6.798, 10.746], [7.644, 6.18, 13.473], [4.524, 2.376, 6.283], [1.084, 0.961, 6.051], [5.212, 10.276, 5.966], [9.383, 9.387, 6.163], [8.76, 9.321, 11.678], [6.867, 0.79, 15.584], [3.516, 1.513, 11.859], [1.238, 4.073, 6.149], [2.177, 0.593, 8.761], [4.113, 4.438, 7.94], [2.539, 8.204, 15.047], [6.049, 7.687, 5.952], [3.516, 7.528, 10.647], [2.629, 0.649, 5.57], [8.064, 9.54, 10.23], [7.23, 3.335, 12.463], [6.734, 9.429, 7.953], [9.28, 9.691, 7.768], [1.032, 0.646, 7.639], [8.026, 3.646, 9.269], [1.408, 3.281, 11.949], [0.961, 7.867, 11.121], [10.432, 10.447, 5.47], [4.257, 4.004, 6.382], [7.948, 9.856, 12.993], [8.387, 4.23, 11.774], [1.128, 9.459, 11.149], [10.189, 10.093, 11.492], [0.467, 5.274, 8.781], [3.572, 0.023, 12.49], [5.184, 7.005, 12.702], [2.114, 9.868, 12.349], [6.55, 6.152, 6.266], [5.715, 9.654, 24.719], [8.18, 8.235, 23.376], [3.165, 9.778, 24.832], [2.756, 10.174, 17.204], [2.556, 3.678, 16.552], [0.387, 0.944, 22.765], [2.949, 2.744, 18.368], [0.188, 9.805, 24.875], [10.016, 1.231, 24.522], [9.651, 6.469, 20.62], [0.402, 8.128, 22.736], [7.343, 8.27, 19.281], [9.783, 4.568, 24.389], [1.566, 4.875, 18.961], [0.931, 1.943, 18.709], [9.41, 4.23, 19.315], [1.853, 7.91, 19.123], [0.405, 4.739, 22.737], [3.276, 6.435, 24.759], [8.204, 4.383, 23.205], [5.101, 1.085, 20.848], [0.78, 2.894, 24.668], [8.649, 6.261, 24.85], [6.936, 9.839, 23.149], [8.086, 8.519, 16.271], [4.424, 2.85, 21.342], [5.632, 4.856, 22.778], [0.4, 8.041, 20.587], [5.744, 1.179, 22.913], [5.704, 8.044, 20.535], [4.419, 8.117, 24.27], [2.109, 2.89, 23.143], [6.294, 7.987, 17.308], [2.932, 8.144, 22.856], [1.821, 9.841, 23.225], [7.981, 2.868, 13.844], [4.471, 0.931, 24.523], [0.491, 1.077, 20.563], [1.699, 6.313, 21.062], [9.842, 7.91, 24.427], [0.589, 6.321, 24.731], [4.365, 9.647, 20.765], [3.01, 4.682, 22.915], [6.832, 10.035, 21.16], [5.997, 1.621, 25.53], [5.244, 4.559, 20.784], [4.323, 6.43, 20.489], [8.867, 2.841, 25.231], [7.145, 6.209, 23.332], [0.371, 4.739, 20.602], [8.255, 0.751, 23.801], [9.156, 1.531, 20.171], [4.539, 4.818, 24.424], [7.933, 5.837, 19.432], [4.979, 9.079, 15.982], [4.523, 8.199, 18.671], [5.637, 8.172, 22.628], [3.696, 2.895, 24.593], [1.67, 9.845, 20.974], [3.247, 6.192, 17.237], [1.276, 2.883, 21.19], [5.768, 6.647, 24.706], [2.949, 1.026, 23.001], [1.903, 6.345, 23.161], [9.442, 2.506, 18.175], [6.457, 6.221, 18.145], [6.228, 4.174, 25.21], [3.39, 1.115, 19.522], [3.102, 9.569, 19.186], [9.784, 9.571, 20.037], [7.953, 10.298, 19.414], [7.057, 2.688, 24.291], [8.196, 10.028, 14.922], [8.523, 0.774, 17.765], [4.603, 2.032, 17.322], [3.939, 5.534, 14.715], [3.932, 4.303, 19.139], [9.72, 0.248, 15.078], [6.899, 4.201, 19.963], [0.903, 6.165, 16.094], [2.469, 5.232, 15.691], [8.976, 7.746, 11.943], [6.357, 1.413, 17.351], [9.837, 3.01, 16.309], [3.372, 9.596, 15.582], [6.372, 4.468, 15.272], [6.424, 1.468, 19.434], [9.652, 7.668, 14.427], [8.252, 3.756, 15.552], [7.478, 3.067, 17.294], [5.915, 5.805, 14.091], [6.957, 6.489, 21.216], [2.965, 6.168, 19.073], [9.245, 6.67, 17.916], [9.856, 7.291, 16.349], [8.876, 5.426, 15.603], [6.311, 10.064, 17.927], [5.941, 4.247, 12.789], [0.257, 8.645, 16.854], [6.039, 6.99, 15.424], [3.706, 0.217, 14.129], [1.598, 4.491, 14.218]]}, "structure_after_r2SCAN": {"cell_angstrom": [10.5, 10.5, 31.0], "elements": "Si Si O O Si O Si O Si Si O O O O O O Si O O Si O O Si O O O O O Si O O O O Si O O Si Si O O Si O Si Si O O Si Si O O O O O O Si O O O O O O O Si O O Si O Si Si O O Si O O O O O O Hf O Hf O O O Hf O O O O O O O Hf O O Hf O O O Hf O Hf Hf Hf Hf O Hf O Hf Hf O Hf O O O O O Hf O O Hf Hf O O Hf Hf O O O O O O O O O Hf Hf O O O Hf O Hf Hf Nb O O O O O O O W O Nb O W O O O Nb O W O Nb O W O O O O O O O", "tags": "010100001110000111011110010011111110011000011100010101100011100111101110222111122111211111221222111121221221211221212112212121111211122211211112111111111111111111111111111111", "positions_angstrom": [[4.026, 0.804, 6.439], [8.698, 4.671, 10.258], [7.85, 9.579, 5.593], [8.092, 6.131, 10.014], [6.425, 9.243, 6.35], [7.815, 1.216, 8.807], [9.622, 6.257, 6.268], [5.628, 2.714, 9.086], [4.999, 7.876, 11.399], [2.692, 2.569, 11.026], [2.297, 5.654, 11.935], [0.784, 2.546, 5.748], [5.471, 4.987, 5.799], [0.204, 5.222, 5.568], [9.85, 6.064, 7.887], [6.078, 7.721, 10.179], [7.105, 2.373, 9.646], [1.882, 9.837, 9.736], [6.724, 6.075, 7.86], [6.599, 6.36, 9.455], [10.293, 4.615, 10.058], [3.607, 3.764, 10.479], [1.293, 4.645, 12.667], [9.876, 7.841, 5.921], [8.093, 5.905, 5.758], [4.787, 9.458, 11.858], [2.8, 4.302, 5.687], [1.184, 4.244, 7.761], [9.365, 6.669, 13.111], [7.042, 2.136, 11.273], [1.684, 6.19, 9.343], [2.066, 1.888, 9.705], [10.383, 5.432, 12.816], [4.726, 4.028, 9.367], [5.612, 5.204, 10.003], [3.598, 0.368, 7.972], [8.024, 10.09, 8.716], [2.2, 6.75, 10.765], [7.844, 6.164, 13.449], [4.524, 2.376, 6.283], [1.084, 0.961, 6.051], [5.212, 10.276, 5.966], [9.383, 9.387, 6.163], [8.878, 9.233, 11.616], [7.248, 0.714, 15.504], [3.67, 1.493, 11.779], [1.238, 4.073, 6.149], [2.177, 0.593, 8.761], [4.113, 4.438, 7.94], [3.041, 8.099, 14.962], [6.049, 7.687, 5.952], [3.638, 7.429, 10.655], [2.629, 0.649, 5.57], [8.124, 9.512, 10.216], [7.372, 3.242, 12.448], [6.734, 9.429, 7.953], [9.28, 9.691, 7.768], [1.032, 0.646, 7.639], [8.02, 3.64, 9.24], [1.493, 3.192, 11.94], [1.138, 7.854, 11.236], [10.432, 10.447, 5.47], [4.257, 4.004, 6.382], [8.081, 9.711, 12.961], [8.456, 4.197, 11.743], [1.242, 9.448, 11.171], [10.279, 10.045, 11.461], [0.467, 5.274, 8.781], [3.703, 0.021, 12.451], [5.384, 6.965, 12.692], [2.212, 9.938, 12.356], [6.55, 6.152, 6.266], [6.272, 9.431, 24.553], [8.738, 8.012, 23.21], [3.722, 9.555, 24.666], [3.165, 10.017, 17.142], [2.9, 3.474, 16.463], [0.937, 0.729, 22.604], [3.383, 2.591, 18.289], [0.745, 9.582, 24.709], [10.574, 1.008, 24.356], [10.184, 6.245, 20.481], [0.954, 7.881, 22.573], [7.851, 8.117, 19.135], [10.341, 4.346, 24.223], [2.133, 4.548, 18.856], [1.38, 1.74, 18.543], [9.951, 4.04, 19.12], [2.348, 7.699, 18.986], [0.962, 4.523, 22.577], [3.834, 6.212, 24.594], [8.762, 4.16, 23.039], [5.593, 0.881, 20.716], [1.337, 2.671, 24.503], [9.207, 6.038, 24.684], [7.494, 9.616, 22.983], [8.439, 8.359, 16.167], [4.944, 2.657, 21.218], [6.197, 4.63, 22.62], [0.897, 7.834, 20.422], [6.302, 0.956, 22.747], [6.234, 7.838, 20.376], [4.977, 7.894, 24.104], [2.667, 2.667, 22.977], [6.684, 7.836, 17.212], [3.49, 7.921, 22.69], [2.378, 9.618, 23.06], [8.194, 2.745, 13.765], [5.029, 0.708, 24.357], [0.977, 0.857, 20.387], [2.237, 6.072, 20.87], [10.399, 7.687, 24.261], [1.147, 6.098, 24.565], [4.883, 9.437, 20.626], [3.567, 4.46, 22.749], [7.348, 9.83, 21.007], [6.554, 1.398, 25.365], [5.786, 4.346, 20.626], [4.848, 6.228, 20.381], [9.424, 2.618, 25.065], [7.703, 5.986, 23.166], [0.888, 4.494, 20.443], [8.813, 0.528, 23.635], [9.648, 1.329, 20.037], [5.096, 4.595, 24.258], [8.459, 5.634, 19.302], [5.45, 9.106, 15.848], [4.977, 7.986, 18.546], [6.18, 7.967, 22.471], [4.253, 2.672, 24.427], [2.181, 9.616, 20.832], [3.637, 5.971, 17.139], [1.805, 2.656, 21.029], [6.325, 6.424, 24.54], [3.507, 0.803, 22.835], [2.46, 6.122, 22.996], [9.918, 2.324, 17.973], [6.884, 6.085, 18.15], [6.785, 3.951, 25.045], [3.841, 0.934, 19.441], [3.578, 9.381, 19.082], [10.313, 9.38, 19.857], [8.449, 10.123, 19.265], [7.614, 2.465, 24.125], [8.501, 9.888, 14.834], [8.965, 0.606, 17.604], [5.013, 1.867, 17.224], [4.215, 5.333, 14.61], [4.491, 4.119, 19.0], [10.042, 0.079, 14.848], [7.481, 3.986, 19.892], [1.291, 6.095, 16.008], [2.776, 5.038, 15.62], [9.142, 7.657, 11.852], [6.773, 1.278, 17.266], [10.199, 2.882, 16.121], [3.8, 9.531, 15.499], [6.731, 4.416, 15.235], [6.912, 1.324, 19.336], [9.96, 7.603, 14.309], [8.568, 3.666, 15.446], [7.894, 2.934, 17.211], [6.137, 5.72, 14.044], [7.504, 6.306, 21.075], [3.478, 5.954, 18.994], [9.688, 6.54, 17.795], [10.238, 7.198, 16.223], [9.244, 5.325, 15.487], [6.738, 9.912, 17.864], [6.091, 4.166, 12.82], [0.602, 8.582, 16.71], [6.211, 6.859, 15.432], [3.936, 0.225, 14.075], [1.813, 4.369, 14.181]]}, "run_times": ["melt and quench of 2 cells with the learned potential PET-MAD, 64 runs (174 atoms): 2,181 to 5,642 s each on 4 vCPUs (AMD EPYC, Intel Xeon).", "r²SCAN relaxation, 128 runs (174 atoms): 111 to 949 s each on 16 vCPUs (AMD EPYC, Intel Xeon).", "HSE06 single point, 4 runs (174 atoms): 442 to 530 s each on 16 vCPUs (AMD EPYC)."]}